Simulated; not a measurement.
{"series": "Exchange of hydroxide, oxide or water for H₃PO₄, to give Mo(VI) with n × phosphate, at a net charge of −1", "what_changes": "the number of ligands, n", "about": "These values are gathered from the members' own records, and the series may have further members that aren't given here. A pair of members is compared in the methods that have both. The methods disagree on it if two put it in opposite orders, each by more than any stated margin, and it's otherwise too close to tell if one is within that margin. Signs are counted likewise. A percentage is null where the mean size is within the margin. Agreement between methods doesn't show that they're right.", "quantities": [{"quantity": "log₁₀ K of exchange, with 12 outer waters", "methods_and_checks": ["Single points in def2-TZVPD and SMD water, with any CCSD(T) in a local approximation (DLPNO) and near its basis limit, on B3LYP-D4's structures and vibrations of the lowest forms that a learned potential proposed, at 25 °C. Any CCSD(T) has ωB97M-V's outer waters. All methods share their arrangements, which scatter by about 6 kJ/mol a solute, so small differences between members may be chance. We found too few measured constants of this sort to check it. As a rough guide, this is the check of our binding constants. Against 553 binding constants that were measured, or follow from measured constants, ωB97M-V's values with 12 outer waters were 2.5 powers of ten off on average (50% of their mean size), with a mean error of +1.8.", "The local approximation can err more for a metal's oxo ions than for other species. On seven such reactions it was within 0.04 eV of canonical CCSD(T) for four, and off by 1.0, 2.2 and 2.3 powers of ten for the rest, the last being for HMnO₄'s pKa with no outer waters, which it puts at −2.0 against the canonical −4.3 (about 50% off)."], "members": [{"member": "n = 1", "note": "[MoO₃(OH)]⁻ + H₃PO₄ + H₂O ⇌ [MoO₂(HPO₄)(OH)(H₂O)₂]⁻.", "ωB97M-V": 1.5, "PBE0-D3(BJ)": -2.9, "r²SCAN-D4": -1.0, "CCSD(T)": 1.4}, {"member": "n = 2", "note": "[MoO₂(HPO₄)(OH)(H₂O)₂]⁻ + H₃PO₄ ⇌ [MoO₂(H₂PO₄)₂(OH)(H₂O)]⁻ + H₂O.", "ωB97M-V": 0.0, "PBE0-D3(BJ)": -2.1, "r²SCAN-D4": -3.4, "CCSD(T)": 1.3}], "agreement": {"margin": 0.5, "all methods": {"on_each_member's_sign": {"agree": 0, "disagree": 2}, "on_each_pair's_order": {"agree": 0, "disagree": 1}}, "PBE0-D3(BJ) against ωB97M-V": {"on_each_member's_sign": {"agree": 0, "disagree": 1, "too_close_to_tell": 1}, "on_each_pair's_order": {"agree": 0, "disagree": 1}, "mean_difference": -3.25, "mean_absolute_difference_as_percent_of_the_mean_size": 433.3, "mean_absolute_difference_in_changes_between_members_as_percent_of_their_mean_size": 153.3}, "r²SCAN-D4 against ωB97M-V": {"on_each_member's_sign": {"agree": 0, "disagree": 1, "too_close_to_tell": 1}, "on_each_pair's_order": {"agree": 1, "disagree": 0}, "mean_difference": -2.95, "mean_absolute_difference_as_percent_of_the_mean_size": 393.3, "mean_absolute_difference_in_changes_between_members_as_percent_of_their_mean_size": 60.0}, "CCSD(T) against ωB97M-V": {"on_each_member's_sign": {"agree": 1, "disagree": 0, "too_close_to_tell": 1}, "on_each_pair's_order": {"agree": 0, "disagree": 0, "too_close_to_tell": 1}, "mean_difference": 0.6, "mean_absolute_difference_as_percent_of_the_mean_size": 93.3, "mean_absolute_difference_in_changes_between_members_as_percent_of_their_mean_size": 93.3}}}, {"quantity": "log₁₀ K of exchange, with no outer waters", "methods_and_checks": ["Single points in def2-TZVPD and SMD water, with any CCSD(T) in a local approximation (DLPNO) and near its basis limit, on B3LYP-D4's structures and vibrations of the lowest forms that a learned potential proposed, at 25 °C. Each species' form was chosen by ωB97M-V, allowing for outer waters, and so needn't be its lowest without them, or in another method. We found too few measured constants of this sort to check it. As a rough guide, this is the check of our binding constants. Against 553 binding constants that were measured, or follow from measured constants, ωB97M-V's values with no outer waters were 9.3 powers of ten off on average (185% of their mean size), with a mean error of +9.3.", "The local approximation can err more for a metal's oxo ions than for other species. On seven such reactions it was within 0.04 eV of canonical CCSD(T) for four, and off by 1.0, 2.2 and 2.3 powers of ten for the rest, the last being for HMnO₄'s pKa with no outer waters, which it puts at −2.0 against the canonical −4.3 (about 50% off)."], "members": [{"member": "n = 1", "note": "[MoO₃(OH)]⁻ + H₃PO₄ + H₂O ⇌ [MoO₂(HPO₄)(OH)(H₂O)₂]⁻.", "ωB97M-V": 0.7, "PBE0-D3(BJ)": -0.1, "r²SCAN-D4": 2.0, "LC-ωPBE-D3(BJ)": 0.8, "CCSD(T)": 0.6}, {"member": "n = 2", "note": "[MoO₂(HPO₄)(OH)(H₂O)₂]⁻ + H₃PO₄ ⇌ [MoO₂(H₂PO₄)₂(OH)(H₂O)]⁻ + H₂O.", "ωB97M-V": 5.7, "PBE0-D3(BJ)": 5.4, "r²SCAN-D4": 4.5, "LC-ωPBE-D3(BJ)": 6.5, "CCSD(T)": 6.9}], "agreement": {"margin": 0.5, "all methods": {"on_each_member's_sign": {"agree": 1, "disagree": 0, "too_close_to_tell": 1}, "on_each_pair's_order": {"agree": 1, "disagree": 0}}, "PBE0-D3(BJ) against ωB97M-V": {"on_each_member's_sign": {"agree": 1, "disagree": 0, "too_close_to_tell": 1}, "on_each_pair's_order": {"agree": 1, "disagree": 0}, "mean_difference": -0.55, "mean_absolute_difference_as_percent_of_the_mean_size": 17.2, "mean_absolute_difference_in_changes_between_members_as_percent_of_their_mean_size": 10.0}, "r²SCAN-D4 against ωB97M-V": {"on_each_member's_sign": {"agree": 2, "disagree": 0}, "on_each_pair's_order": {"agree": 1, "disagree": 0}, "mean_difference": 0.05, "mean_absolute_difference_as_percent_of_the_mean_size": 39.1, "mean_absolute_difference_in_changes_between_members_as_percent_of_their_mean_size": 50.0}, "LC-ωPBE-D3(BJ) against ωB97M-V": {"on_each_member's_sign": {"agree": 2, "disagree": 0}, "on_each_pair's_order": {"agree": 1, "disagree": 0}, "mean_difference": 0.45, "mean_absolute_difference_as_percent_of_the_mean_size": 14.1, "mean_absolute_difference_in_changes_between_members_as_percent_of_their_mean_size": 14.0}, "CCSD(T) against ωB97M-V": {"on_each_member's_sign": {"agree": 2, "disagree": 0}, "on_each_pair's_order": {"agree": 1, "disagree": 0}, "mean_difference": 0.55, "mean_absolute_difference_as_percent_of_the_mean_size": 20.3, "mean_absolute_difference_in_changes_between_members_as_percent_of_their_mean_size": 26.0}}}, {"quantity": "the product's shortest bond from the centre to that ligand, in Å", "methods_and_checks": ["B3LYP-D4 in C-PCM water, with no outer waters. Each species' form was chosen by ωB97M-V, allowing for outer waters, and so needn't be its lowest without them, or in another method."], "members": [{"member": "n = 1", "note": "In [MoO₂(HPO₄)(OH)(H₂O)₂]⁻.", "B3LYP-D4": 1.965}, {"member": "n = 2", "note": "In [MoO₂(H₂PO₄)₂(OH)(H₂O)]⁻.", "B3LYP-D4": 2.01}]}]}